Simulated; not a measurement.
{"formula": "RbLiN2H4S2O6", "space_group": "P-1", "property": "elastic stiffness", "method": {"name": "r²SCAN, from the stresses under strains of about 1% with the atoms relaxed, at 0 K", "program": "dft", "known_error": "In our tests of r²SCAN on semiconductors and insulators without moments, the bulk modulus was typically 6% from the measured one (167 crystals), and the shear modulus 4%, mostly too high (57)."}, "notes": ["The constants are the independent ones, in Voigt's notation, with x along a and y in the plane of a and b.", "The first three moduli are a polycrystal's, as Hill's means of Reuss's and Voigt's bounds, and they give the sound speeds and the Debye temperature. The hydrostatic bulk modulus is a single crystal's, in the limit of zero pressure. The minimum conductivity is Cahill's estimate of what vibrations alone would carry in the same solid fully disordered, at high temperature, and isn't the crystal's.", "An elastically stable crystal can still have unstable vibrations.", "The remaining notes are on the crystal's structure and ground state.", "The gap in r²SCAN is typically 20 to 30% too narrow, by our tests."], "structure": {"cell": {"a": 7.811, "b": 9.785, "c": 10.816, "alpha": 108.94, "beta": 92.8, "gamma": 98.53}, "sites": [["Rb", "2i", 0.2204, 0.4049, 0.3417], ["Rb", "2i", 0.236, 0.396, 0.8562], ["Li", "2i", 0.1072, 0.7738, 0.9492], ["Li", "2i", 0.1196, 0.7896, 0.4579], ["N", "2i", 0.1607, 0.0686, 0.8427], ["N", "2i", 0.3829, 0.8397, 0.2226], ["N", "2i", 0.3936, 0.8287, 0.733], ["N", "2i", 0.4415, 0.2148, 0.5394], ["H", "2i", 0.0308, 0.0272, 0.827], ["H", "2i", 0.2274, -0.005, 0.7833], ["H", "2i", 0.3095, 0.921, 0.2505], ["H", "2i", 0.4519, 0.851, 0.1473], ["H", "2i", 0.4375, 0.324, 0.5752], ["H", "2i", 0.4683, 0.8439, 0.662], ["H", "2i", 0.4676, 0.8391, 0.8174], ["H", "2i", 0.5026, 0.817, 0.389], ["S", "2i", 0.2347, 0.1067, 0.998], ["S", "2i", 0.2405, 0.1214, 0.4921], ["S", "2i", 0.2581, 0.6768, 0.1735], ["S", "2i", 0.2705, 0.6651, 0.6754], ["O", "2i", 0.1242, 0.2123, 0.5697], ["O", "2i", 0.1371, 0.2182, 0.0717], ["O", "2i", 0.1359, 0.6605, 0.0599], ["O", "2i", 0.1636, 0.6722, 0.286], ["O", "2i", 0.1599, 0.6682, 0.5635], ["O", "2i", 0.17, 0.6543, 0.7837], ["O", "2i", 0.2089, 0.1009, 0.3522], ["O", "2i", 0.2041, 0.9754, 0.0365], ["O", "2i", 0.245, 0.9853, 0.5186], ["O", "2i", 0.3768, 0.5721, 0.1414], ["O", "2i", 0.3772, 0.5503, 0.6359], ["O", "2i", 0.4195, 0.164, 0.0058]], "relaxed_in": "r²SCAN", "starting_structure": "a measured one from the Crystallography Open Database"}, "values": {"bulk_modulus_GPa": 22.8, "shear_modulus_GPa": 11.7, "young_modulus_GPa": 30.0, "poisson_ratio": 0.28, "elastically_stable": true, "elastic_constants_GPa": {"C11": 37.4, "C12": 11.9, "C13": 16.0, "C22": 40.3, "C23": 15.0, "C33": 49.8, "C44": 12.4, "C55": 11.0, "C66": 9.1, "C14": -1.9, "C15": -3.4, "C16": -1.2, "C24": -2.5, "C25": -0.8, "C26": -2.5, "C34": -0.4, "C35": -4.1, "C36": -1.5, "C45": -1.7, "C46": 1.2, "C56": -0.4}, "density_g_per_cm3": 2.46, "hydrostatic_bulk_modulus_GPa": 21.9, "bulk_modulus_bounds_GPa": [21.9, 23.7], "shear_modulus_bounds_GPa": [11.3, 12.1], "universal_anisotropy_index": 0.46, "bulk_over_shear_modulus": 1.94, "young_moduli_along_x_y_z_GPa": [30.2, 33.6, 39.5], "linear_compressibilities_along_x_y_z_per_TPa": [18.8, 16.6, 10.4], "longitudinal_sound_speed_km_per_s": 3.95, "transverse_sound_speed_km_per_s": 2.18, "mean_sound_speed_km_per_s": 2.43, "debye_temperature_K": 316, "minimum_lattice_thermal_conductivity_W_per_m_K": 0.88}, "ground_state": {"method": "r²SCAN", "program": "dft", "energy_above_hull_meV_per_atom": 74, "magnetic_order": "none"}, "run_times": {"this_property": ["r²SCAN relaxation in a fixed cell for the elastic constants, 13 runs (64 atoms, 36 k-points): from 34 s (5 steps) to 4.0 min (8 steps) on 16 vCPUs, summing to 22 min."]}}